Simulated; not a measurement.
{"formula": "Rb3TlF6", "space_group": "I4/mmm", "property": "relaxed structure and formation energy", "method": {"name": "r²SCAN", "program": "our DFT code", "known_error": "On oxides and halides in our tests, it missed measured formation enthalpies by 0.07 eV per atom and volumes by 1% on average. Its competing phases and elements may have used one too. Put on one zero, their energies agreed within 0.13 meV per atom in nine of ten, but about one magnetic run in fifty ended in another state."}, "notes": ["A learned potential took the relaxation's first steps, and DFT finished it. No distortion of lower symmetry was looked for, except any that an order of spins or orbitals brings, so the crystal may be unstable against one.", "The values with spin–orbit coupling rest on a further run, with no atom moved. All the others leave it out. In our tests on six compounds, our DFT code and VASP differed by 0.01 eV per atom on average in the coupling's effect on the formation energy.", "The hull is built from a list of measured and predicted phases of these elements, in the same method. Most of those were relaxed by a learned potential and then loosely by DFT, which in a few left the potential's cell as it was.", "Without spin–orbit coupling, which lowers free atoms of Tl, Pb, Bi and Po, the cohesive energy is too high.", "A label such as Rb1 counts that element's sites, in the structure's order.", "The formation energy is relative to bcc Rb, hcp Tl and F₂ molecules.", "A real form can lie above another if it is made at high pressure or temperature. DFT can also misrank two forms, as r²SCAN puts rutile above anatase, and hcp Co above bcc.", "The gap of a halide in r²SCAN is typically 25 to 35% too narrow, by our tests."], "caution": "Some of these results are doubtful; see the notes after them.", "values": {"formation_energy_eV_per_atom": -2.55, "energy_above_hull_meV_per_atom": 103, "cohesive_energy_eV_per_atom": 3.51, "band_gap_eV": 3.73, "gap_is_direct": false, "least_direct_gap_eV": 4.62, "density_g_per_cm3": 4.21, "volume_Å3_per_atom": 22.65, "magnetic_order": "none", "formation_energy_with_spin_orbit_eV_per_atom": -2.538, "band_gap_with_spin_orbit_eV": 3.71, "least_direct_gap_with_spin_orbit_eV": 4.6, "dimensions_of_bonding": 3, "is_polar": false, "nearest_neighbours_Å": {"Tl–F": 2.13, "Rb–F": 2.62}, "neighbours": {"Rb1": "10 F (2 at 2.62 and 8 at 3.64 Å, the nearest two 180° apart)", "Rb2": "8 F (4 at 2.75 and 4 at 3.41 Å)", "Tl": "6 F (4 at 2.13 and 2 at 2.25 Å) [TlF₆ octahedron]", "F1": "1 Tl at 2.25 Å and 5 Rb (1 at 2.62 and 4 at 3.41 Å)", "F2": "1 Tl at 2.13 Å and 4 Rb (2 at 2.75 and 2 at 3.64 Å)"}, "lowest_mixture_of_other_formulas": [{"formula": "Rb2TlF5", "space_group": "Pnma", "share_of_atoms": 0.8, "formation_energy_eV_per_atom": -2.572, "structure_is_from": "Alexandria"}, {"formula": "RbF", "space_group": "Fm-3m", "share_of_atoms": 0.2, "formation_energy_eV_per_atom": -2.87, "structure_is_from": "the Materials Project"}], "energy_above_that_mixture_meV_per_atom": 81}, "measured": ["Measured: volume 20.11 Å³/atom (diffraction)."], "structure": {"cell": {"a": 6.819, "c": 9.742}, "sites": [["Rb", "2a", 0, 0, 0], ["Rb", "4d", 0, 0.5, 0.25], ["Tl", "2b", 0, 0, 0.5], ["F", "4e", 0, 0, 0.269], ["F", "8j", 0.1876, 0.5, 0]], "relaxed_in": "r²SCAN", "before_relaxation": {"source": "a calculated one from the Materials Project", "space_group": "I4/mmm", "cell": {"a": 7, "c": 9.807}, "sites": [["Rb", "2a", 0, 0, 0], ["Rb", "4d", 0, 0.5, 0.25], ["Tl", "2b", 0, 0, 0.5], ["F", "4e", 0, 0, 0.2678], ["F", "8j", 0.1901, 0.5, 0]]}}, "notes_on_the_results": {"notes": ["The crystal lies 103 meV per atom above another structure of this formula, one built by analogy with a form of Rb₃TlCl₆, in space group P2_1/c. That structure has a formation energy of −2.653 eV per atom and 19.6 Å³ per atom, and is listed with 40 atoms in its primitive cell. On its own mesh of k-points, that structure's gap is 4.4 eV in r²SCAN.", "The relaxed crystal is itself among the listed phases, one from the Materials Project, and the Materials Project or the COD lists a sample in its space group.", "No moments survive from a start with parallel spins.", "The band gap is indirect, from the zone-boundary point k = (0.5, 0.5, 0) to Γ. The least direct gap lies at a point near k = (0.17, 0.17, 0). Here k is in the reciprocal axes of the conventional cell."]}, "run_times": {"relaxation_and_ground_state": ["Our DFT code, r²SCAN single point, 3 runs (10 atoms): from 6 s (3×3×3 k-mesh) to 12 s (75 k-points, spin-polarised) on 4 vCPUs (AMD EPYC), summing to 28 s.", "Our DFT code, r²SCAN relaxation (10 atoms, 75 k-points, 6 steps): 12 s on 4 vCPUs (AMD EPYC).", "Our DFT code, r²SCAN single point with band energies, 2 runs (10 atoms, 75 k-points): 7 s (bands at 15 k-points) and 12 s (bands at 35 k-points) on 4 vCPUs (AMD EPYC).", "Our DFT code, r²SCAN+SOC single point with band energies (10 atoms, 3×3×3 k-mesh, bands at 10 k-points): 14 s on 4 vCPUs (AMD EPYC).", "Together these used 4.9 vCPU-minutes."]}}